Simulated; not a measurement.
{"formula": "Ba3RhIn", "space_group": "Pm", "property": "Bader charges", "method": {"name": "r²SCAN, with Bader's analysis of the density", "program": "our DFT code", "known_error": "In our tests on over 100 crystals, our DFT code's and VASP's mean charges of an element differed by 0.01 e in the median, and by about 0.3 e at most, in perchlorates, where our DFT code's match a calculation with all the electrons."}, "notes": ["Sites are numbered by element in the order of the structure's list, and are given only where an element's atoms differ by 0.05 e or more.", "A Bader charge is not an oxidation state: in a salt it's usually smaller, and in an alloy it also counts how the atoms share the space.", "Our own script averages the atoms' charges, and gives any maximum of the density on a bond between two like atoms of a non-metal or metalloid to those atoms."], "caution": "Some of these results are doubtful; see the notes after them.", "values": {"mean_charges_e": null}, "structure": {"cell": {"a": 8.215, "b": 5.973, "c": 8.244, "beta": 93.85}, "sites": [["Ba", "1a", 0, 0, 0], ["Ba", "1a", 0.0965, 0, 0.5041], ["Ba", "1a", 0.4568, 0, 0.1187], ["Ba", "1a", 0.6269, 0, 0.5786], ["Ba", "1b", 0.3527, 0.5, 0.7776], ["Ba", "1b", 0.8284, 0.5, 0.2541], ["Rh", "1a", 0.7821, 0, 0.2887], ["Rh", "1b", 0.1296, 0.5, 0.0174], ["In", "1b", 0.2961, 0.5, 0.3141], ["In", "1b", 0.8982, 0.5, 0.7641]], "relaxed_in": "r²SCAN", "starting_structure": "a calculated one from the Alexandria database"}, "ground_state": {"method": "r²SCAN", "program": "our DFT code", "energy_above_hull_meV_per_atom": 52, "magnetic_order": "ferromagnetic", "kind_of_order_is_decided_in_this_method": false}, "notes_on_the_results": {"notes": ["A run for this analysis departs from the ground state's: a moment differs by 0.33 μB. So one of the two isn't converged, or they are in different states. For that reason its figures, which follow, don't count as the crystal's values.", "Bader charges, in e, as each element's mean: Ba +0.91, Rh −1.53 and In −1.21.", "Where an element's atoms differ, their charges by site are: Ba1 +1.02, Ba2 +0.93, Ba3 +0.91, Ba4 +0.71, Ba5 +0.82, Ba6 +1.08, Rh1 −1.64 and Rh2 −1.42.", "The atoms' regions have mean volumes, in Å³, of: Ba 37.0, Rh 34.6 and In 56.3.", "The remaining notes are on the crystal's structure and ground state.", "The crystal's relaxation moved far from the starting structure.", "The magnetic order is undecided, since no order with opposed spins was tried. DFT often gives a metal weak moments that the real one lacks, so this one's may not be real."]}, "run_times": {"this_property": ["Our DFT code, r²SCAN single point with Bader charges, 2 runs (10 atoms, 216 k-points, spin-polarised): 3.5 min each on 16 vCPUs (AMD EPYC)."]}}